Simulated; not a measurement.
{"fragment": "IrH(PF3)4", "formula": "IrP4HF12", "covered_by": "NH*, 9 in the cell, or 5.6 a nm²", "face": "Ir(111)", "about": "Part of a network of reactions for the thermal atomic layer deposition of Ir on itself. The slab was cut from the crystal at rev-vdW-DF2's lattice (a = 3.859 Å), and is 11.1 Å thick, with its lowest 67% of atoms held. In rev-vdW-DF2's tests of this slab with Cl, CO and an adatom, a finer k-mesh than the energies' moved an energy of adsorption by up to 0.02 eV (1.0%), a wider cell (where the site was the same) by 0.05 eV (2.3%), and more held layers by 0.06 eV (2.9%), where the percentages are of those energies' mean size.", "method": "Plane-wave PAW DFT in our DFT code. rev-vdW-DF2 made the structures and vibrations, from starts that learned potentials proposed, and r²SCAN+rVV10, optB88-vdW and RPBE are single points on those structures. optB88-vdW is close kin to rev-vdW-DF2, so their agreement shows little. RPBE has no dispersion, so it binds large fragments too weakly, to the slab and to each other. A star marks what is adsorbed. Energies are electronic, with no zero-point energy unless they say so. PET-MAD ran with D3 dispersion. The slab is Ir150, with its lowest 100 atoms held, in a cell of 1.61 nm² by 32.5 Å, with a dipole correction. Its k-mesh is 2×2 shifted for structures and 3×3 shifted for energies, which are extrapolated from a Gaussian smearing of 0.2 eV. Each energy had a search for lower electronic states. rev-vdW-DF2's also tested for a magnet, and the other methods have spin only where it found one. In a bond or a structure the slab's atoms are marked (s) and the layer's (l), and z is from the slab's highest atom under the layer alone. Atoms count as bonded within 1.22 times the sum of their covalent radii plus 0.1 Å, and hollows of different stacking aren't told apart. Wavenumbers are with the slab held still, so by the reduced mass the stretch of a bond to one of its atoms is too low, by up to about half where that atom is much the lighter. The layer is held still too, so the stretch of a heavy atom's bond to one of its light atoms can be several times too low. The layer's copies are spectators, and whatever the equation names is added to them. Every structure has that same count, which stay whole on the slab but are arranged anew, and its energy is taken against the layer alone, as its own search arranged it, which needn't be the lowest way. What is added can squeeze the spectators into the rest of a small cell, which can cost more than on a wide face at this coverage. Only a metal atom that is added, bare or in a complex, may bond to spectators, and not if one of its ligands is their like. Any other bond to one counts as another species, and so as another step. Whether such a layer would form, or last at a process's temperature, isn't tested here.", "the_layer_alone_in_rev-vdW-DF2": {"copies_by_their_bonds": {"N to 3 Ir": 9}}, "known_errors": ["Against 9 binding energies of H, O and small molecules on Ru, Rh and Ir, derived from measurements, the mean absolute error was 0.33 eV (29% of the mean size) in rev-vdW-DF2, 0.49 (43%) in r²SCAN+rVV10, 0.33 (29%) in optB88-vdW and 0.29 (25%) in RPBE. In rev-vdW-DF2, all of them were too strong. RPBE's error is mostly that of NH₃ and two alkanes, which it binds too weakly or not at all. In rev-vdW-DF2, 7 differences between them of over 0.2 eV (0.61 on average) were 25% off, and 100% had the right sign. So rev-vdW-DF2 missed our pass mark (0.2 eV and 25%, with differences under 50% off and 85% right in sign). Trends between faces are barely tested. No measured case had a halogen, a precursor or a large ligand, or was on Mo or a compound.", "In all 26 whole reactions that were checked against tabulated enthalpies (of metal halides, carbonyls and RuO₄), all four methods put the way from the gaseous precursor to the film too far uphill, by a mean 1.6 to 1.9 eV a molecule (47% to 57% of the mean size). Their spread doesn't show this error, and how it's shared among the steps is unknown.", "That check is of clean faces. Among spectators only two values were checked, water's binding among O on Ru and CO's barrier to burning among O on Rh (with 0.44 of a layer, against the measured 0.5), and the mean absolute error was 0.18 eV (20% of the mean size) in rev-vdW-DF2, 0.33 (37%) in r²SCAN+rVV10, 0.18 (21%) in optB88-vdW and 0.27 (30%) in RPBE. These are too few for a pass.", "A lower arrangement may exist. A fragment that is no step's reactant has seldom had such a start.", "Of 161 random states and tops on covered faces, a search twice as long from another seed found one lower by over 0.1 eV for 29 (18%), by 1.12 eV at most, and only a higher one for 25. It found one for 1 of the 2 that had none.", "In 14 random cases with no spin in the narrower cells, VASP's r²SCAN+rVV10 gave the saddles' heights over their two ends within 0.008 eV of this program's on average (1.0% of their mean size), and 0.04 eV at worst."], "search": "The learned potential PET-MAD relaxed 56 starts, and then 32 changes to the lowest. The starts brought the free molecule down onto the layer or into a hole in it, or took its poses from the clean face, so a lower form may lie behind a barrier. One more had DFT's state on the clean face, held while the spectators settled. Some were set aside, as it broke up (3 starts). Another learned potential relaxed the lowest again. DFT relaxed 6 of the proposed structures.", "reaction": "IrH(PF3)4(g) → IrH(PF3)4*", "its_energy_eV": {"covered": {"rev-vdW-DF2": -0.77, "r²SCAN+rVV10": -1.03, "optB88-vdW": -1.03, "RPBE": 0.31, "range": "1.34 eV, 171% of their mean size (0.26 eV without RPBE)", "signs": "differ, but only by RPBE's"}}, "in_rev-vdW-DF2": {"bonded": "it lies clear of the slab", "bonds_to_the_slab_Å": "none, and the nearest contact is 3.21 Å", "own_bonds_Å": {"Ir1–P3": 2.22, "F2–P3": 1.58, "P3–F4": 1.58, "P3–F5": 1.58, "Ir1–P7": 2.23, "F6–P7": 1.57, "P7–F8": 1.58, "P7–F9": 1.58, "Ir1–P11": 2.26, "F10–P11": 1.57, "P11–F12": 1.57, "P11–F13": 1.57, "Ir1–P15": 2.22, "F14–P15": 1.58, "P15–F16": 1.58, "P15–F17": 1.58, "Ir1–H18": 1.65}, "bader_charge_e": -0.1, "bader_charges_e": {"Ir1": -0.22, "F2": -0.8, "P3": 2.45, "F4": -0.8, "F5": -0.8, "F6": -0.8, "P7": 2.43, "F8": -0.8, "F9": -0.81, "F10": -0.79, "P11": 2.46, "F12": -0.79, "F13": -0.79, "F14": -0.8, "P15": 2.42, "F16": -0.8, "F17": -0.8}, "work_function_eV": {"the_layer_alone": 3.59, "with_it": 3.72}, "wavenumbers_cm-1": "11 15 20 26 27 29 35 40 47 47 52 56 65 71 72 172 174 177 201 204 210 219 220 221 245 247 259 341 343 345 354 356 363 365 367 484 485 488 513 673 692 793 795 808 811 814 819 827 827 849 860 860 895 1940", "to_the_nearest_spectators_Å": ["F14–H(l) 2.23", "F9–H(l) 2.38", "F5–H(l) 2.48"], "structure_Å": "Ir1 0.00 0.00 4.53; F2 -0.48 -3.08 5.57; P3 -0.35 -2.18 4.28; F4 0.70 -3.07 3.50; F5 -1.65 -2.69 3.54; F6 -1.66 2.67 3.41; P7 -1.76 1.33 4.24; F8 -2.45 1.93 5.53; F9 -3.06 0.76 3.55; F10 1.00 -0.81 7.59; P11 -0.06 0.04 6.79; F12 -1.36 -0.46 7.52; F13 0.11 1.40 7.54; F14 3.21 -0.32 3.84; P15 2.10 0.68 4.35; F16 2.86 1.15 5.66; F17 2.51 1.90 3.43; H18 0.04 -0.03 2.88; H(l) 4.60 0.06 2.13; H(l) -4.97 1.05 2.16; H(l) -0.88 -4.57 2.12"}, "notes": ["So that value says nothing of the layer's effect, and isn't given."], "run_times": ["a search for a fragment's layers with the learned potential PET-MAD (200 atoms): 5,851 s on 16 vCPUs (AMD EPYC).", "anneals by molecular dynamics, and relaxations with a learned potential, and not DFT (168 atoms): 184 s on one shared H100.", "relaxations with a learned potential, and not DFT, 2 runs (168 to 186 atoms): 2 to 3 s each on one shared H100.", "rev-vdW-DF2 relaxation of a slab in our DFT code, 10 runs (168 to 186 atoms): 226 to 2,198 s each on 16 vCPUs (AMD EPYC, Intel Xeon).", "a run of our DFT code that needed more memory, 3 runs (168 to 186 atoms): 299 to 516 s each on 16 vCPUs (AMD EPYC, Intel Xeon).", "rev-vdW-DF2 single point on a slab in our DFT code, with a search for lower electronic states, 3 runs (168 to 186 atoms): 792 to 1,170 s each on 32 vCPUs (AMD EPYC).", "a search for a fragment's poses with the learned potential PET-MAD (168 atoms): 2,019 s on 16 vCPUs (AMD EPYC).", "a search for a fragment's poses among spectators with the learned potential PET-MAD (186 atoms): 1,426 s on 16 vCPUs (Intel Xeon).", "a search for spectators' places around a held fragment with the learned potential PET-MAD (186 atoms): 174 s on 16 vCPUs (Intel Xeon).", "r²SCAN+rVV10 single point on a slab in our DFT code, with a search for lower electronic states, 2 runs (168 to 186 atoms): 865 to 1,157 s each on 16 vCPUs (AMD EPYC).", "optB88-vdW single point on a slab in our DFT code, with a search for lower electronic states, 2 runs (168 to 186 atoms): 313 to 527 s each on 16 vCPUs (AMD EPYC, Intel Xeon).", "RPBE single point on a slab in our DFT code, with a search for lower electronic states, 2 runs (168 to 186 atoms): 236 to 285 s each on 16 vCPUs (AMD EPYC).", "rev-vdW-DF2 single point on a slab in our DFT code, with a search for lower electronic states (168 atoms): 105 s on 16 vCPUs (AMD EPYC).", "rev-vdW-DF2 force constants of an adsorbate by finite differences in our DFT code, 3 runs (186 atoms): 1,967 to 3,881 s each on 16 vCPUs (AMD EPYC, Intel Xeon)."]}